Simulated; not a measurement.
{"formula": "Rh5Pd", "space_group": "Cmmm", "property": "electric field gradients and quadrupole couplings", "method": {"name": "r²SCAN", "program": "our DFT code", "known_error": "In our tests on 74 crystals, 83 quadrupole couplings of various elements lay typically 10% from the measured ones, and within 25% four times in five, though small ones can be far off."}, "notes": ["The gradients are for atoms at rest. Vzz is the tensor's principal value of largest size. A coupling is the size of eQVzz/h, for the isotope's tabulated quadrupole moment Q (Stone, IAEA, INDC(NDS)-0833, 2021). A site's number counts its element's sites in the structure's order.", "The gradient at Pd is what is left of large parts that cancel. In our repeats of gradients over 0.3 × 10²¹ V/m² that passed our other checks, our DFT code's and VASP's sizes differed by over a quarter at 3 of 36 sites of Pd and 12 of 55 of Pt."], "caution": "Some of these results are doubtful; see the notes after them.", "structure": {"cell": {"a": 3.814, "b": 11.47, "c": 3.817}, "sites": [["Rh", "2a", 0, 0, 0], ["Rh", "4i", 0, 0.3314, 0], ["Rh", "4j", 0, 0.1704, 0.5], ["Pd", "2c", 0.5, 0, 0.5]], "relaxed_in": "r²SCAN", "starting_structure": "a calculated one from the Alexandria database"}, "values": {"sites": {"Rh1": {"Vzz_1e21_V_per_m2": null}, "Rh2": {"Vzz_1e21_V_per_m2": null}, "Rh3": {"Vzz_1e21_V_per_m2": null}, "Pd": {"Vzz_1e21_V_per_m2": -0.37, "asymmetry": 0.52, "Vzz_axis": "along b", "isotope": "105Pd", "quadrupole_coupling_size_MHz": 5.96, "highest_NQR_line_MHz": 1.71}}}, "ground_state": {"method": "r²SCAN", "program": "our DFT code", "energy_above_hull_meV_per_atom": 57, "magnetic_order": "none"}, "notes_on_the_results": {"notes": ["In 10²¹ V/m², Vzz comes out as −0.27 (asymmetry 0.28) at Rh1, +0.38 (asymmetry 0.77) at Rh2 and +0.45 (asymmetry 0.46) at Rh3. That isn't given as a value, since it changes much with the k-points.", "At Pd, a coarser mesh of k-points changes the gradient by 25%.", "By Löwdin's projections, Pd's d orbitals hold 9.14 electrons, and dxy + dx²−y² − (dxz + dyz)/2 − dz² is −0.02, with z along the axis of Vzz. These counts move charge from anions to cations, so they compare only between sites with like neighbours, and to about 0.03 electron. A positive imbalance makes Vzz more positive, but uneven p orbitals, which aren't counted, often outweigh it."]}, "run_times": {"this_property": ["Our DFT code, r²SCAN single point with electric field gradients (6 atoms, 4,500 k-points): 16 s on 16 vCPUs (AMD EPYC).", "Our DFT code, r²SCAN single point with electric field gradients (6 atoms, 2,112 k-points): 22 s on 4 vCPUs (AMD EPYC).", "Our DFT code, r²SCAN single point (6 atoms, 972 k-points): 16 s on 4 vCPUs (AMD EPYC).", "Together these used 6.8 vCPU-minutes."]}}